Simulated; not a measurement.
{"formula": "RbFeBP2O8(OH)", "space_group": "P2_1/c", "property": "magnetic ground state among collinear orders", "method": {"name": "r²SCAN+U (U = 2.5 eV on Fe)", "program": "dft", "known_error": "On oxides and halides with a U in our tests, it told rightly whether a magnet has a net moment or is an antiferromagnet in 158 of 184, missed measured ordered moments by 0.3 μB on average, and gave an order to 10 of 11 that really have none. Its competing phases and elements may have used any of our builds. Put on one zero, their energies agreed within 0.13 meV per atom in nine of ten, but about one magnetic run in fifty ended in another state."}, "notes": ["The moments are spins alone, and a site's is that within a sphere whose radius is about 0.4 of its atom's shortest bond.", "A label such as O1 counts that element's sites, in the structure's order.", "In our tests on oxides, the gap in r²SCAN with a U missed measured ones by 0.5 eV on average, and was about as often too wide as too narrow."], "caution": "Some of these results are doubtful; see the notes after them.", "structure": {"cell": {"a": 9.43, "b": 8.342, "c": 9.721, "beta": 102.06}, "sites": [["Rb", "4e", 0.1917, 0.0996, 0.065], ["Fe", "4e", 0.2076, 0.6559, 0.9328], ["H", "4e", 0.4003, 0.0777, 0.5055], ["B", "4e", 0.3342, 0.0598, 0.6943], ["P", "4e", 0.075, 0.5613, 0.2079], ["P", "4e", 0.4207, 0.7401, 0.7185], ["O", "4e", 0.0748, 0.5116, 0.8072], ["O", "4e", 0.0905, 0.6648, 0.0826], ["O", "4e", 0.1066, 0.6529, 0.3477], ["O", "4e", 0.1892, 0.0792, 0.7238], ["O", "4e", 0.3139, 0.0509, 0.5389], ["O", "4e", 0.3473, 0.6292, 0.8061], ["O", "4e", 0.3641, 0.7185, 0.5619], ["O", "4e", 0.4128, 0.2058, 0.7464], ["O", "4e", 0.41, 0.582, 0.2634]], "relaxed_in": "r²SCAN+U (U = 2.5 eV on Fe)", "starting_structure": "a calculated one from the Materials Project"}, "values": {"magnetic_order": "antiferromagnetic", "kind_of_order_is_decided_in_this_method": true, "net_moment_μB_per_formula_unit": 0.0, "site_moments_μB": {"Fe": [4.04, -4.04], "O1": [0.07, -0.07], "O2": [0.07, -0.07], "O3": [0.07, -0.07], "O6": [0.06, -0.06], "O7": [0.06, -0.06]}, "list_of_orders": [{"order": "the ground state's order (spins opposed in none of the Fe–Fe pairs at 5.09 Å, all at 5.11 Å and none at 5.99 Å)", "energy_meV_per_magnetic_atom": -13.4}, {"order": "spins opposed in none of the Fe–Fe pairs at 5.09 Å, all at 5.11 Å and all at 5.99 Å", "energy_meV_per_magnetic_atom": -13.1}, {"order": "spins opposed in all of the Fe–Fe pairs at 5.09 Å, none at 5.11 Å and all at 5.99 Å", "energy_meV_per_magnetic_atom": -11.5}, {"order": "spins opposed in all of the Fe–Fe pairs at 5.09 Å, none at 5.11 Å and none at 5.99 Å", "energy_meV_per_magnetic_atom": -11.3}, {"order": "parallel spins", "energy_meV_per_magnetic_atom": 0}]}, "ground_state": {"method": "r²SCAN+U", "program": "dft", "energy_above_hull_meV_per_atom": 0}, "notes_on_the_results": {"notes": ["By their coarse meshes of k-points, the list's energies can be several meV off.", "Spins are parallel out to 5.09 Å, and opposed in all of the Fe–Fe pairs at 5.11 Å and in none at 5.99 Å. The spins form (010) layers 1.6 to 2.6 Å apart, two up and two down.", "This is the lowest state found from 14 collinear starts. The list's distances and energies, per Fe, are from rougher runs with fewer k-points, on the structure relaxed from parallel spins. With the full k-points, and relaxed only where that promised a gain, this state lies 13.4 meV per Fe below parallel spins. Relaxing this order promised next to no gain, so its structure is the one to which the parallel start relaxed. The list leaves out further states, from −8.9 up."]}}